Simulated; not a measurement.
{"formula": "ZnBe3Se4", "space_group": "P-43m", "property": "point defect", "of": {"defect": "Zn on Se's site"}, "method": {"name": "DD-RSH-CAM supercell at one k-point, with the atoms held where r²SCAN left them after a search in PBEsol, and corrected for its size", "program": "VASP 6.6.1, with our DFT code for the band gap and the permittivities, and pydefect 0.10.1 for the correction", "known_error": "This sort of defect wasn't checked systematically, but donors' levels deeper than 0.1 eV were 0.4 eV from measured ones on average, and anion vacancies' 0.2 eV."}, "notes": ["Only the nearest neighbours are listed, so longer bonds may be left out.", "The remaining notes are on the crystal's structure and ground state.", "The gap in r²SCAN is typically 20 to 30% too narrow, by our tests."], "caution": "Some of these results are doubtful; see the notes after them.", "values": {"host_band_gap_eV": 4.0, "stable_charges": [2, 1, 0, -1, -2], "transition_levels": [{"charges": "+2/+1", "above_valence_band_eV": 1.82, "below_conduction_band_eV": 2.17}, {"charges": "+1/0", "above_valence_band_eV": 2.65, "below_conduction_band_eV": 1.34}, {"charges": "0/-1", "above_valence_band_eV": 2.93, "below_conduction_band_eV": 1.07}, {"charges": "-1/-2", "above_valence_band_eV": 3.93, "below_conduction_band_eV": 0.06}]}, "structure": {"cell": {"a": 5.293}, "sites": [["Zn", "1a", 0, 0, 0], ["Be", "3c", 0, 0.5, 0.5], ["Se", "4e", 0.2618, 0.2618, 0.2618]], "relaxed_in": "r²SCAN", "starting_structure": "a calculated one, made by putting other elements into a structure from the Materials Project or the Crystallography Open Database and relaxing it with the learned potential PET-OMat"}, "ground_state": {"method": "r²SCAN", "program": "our DFT code", "energy_above_hull_meV_per_atom": 25, "magnetic_order": "none"}, "notes_on_the_results": {"notes": ["Charges from +2 to −4 were calculated, in a supercell of 64 atoms whose images lie 10.6 Å apart. There, at one mean-value k-point, away from Γ, VASP relaxed 23 defect structures with PBEsol, and then, with r²SCAN, the best at each charge that the defect held. A relaxation stops, often at its first step in the second functional, once it is predicted to gain under 4 meV more in the first or 8 meV in the second, and that gain is counted. One that runs out of steps may have up to 50 meV left. The size correction (after Kumagai and Oba) uses a static permittivity of 8.1.", "VASP then ran DD-RSH-CAM on five of the defect's structures and on the perfect cell, with the atoms held. Those are the states that were stable in r²SCAN or might become so, and the hybrid hasn't tested any other charge. The valence-band top is the perfect cell's highest level, moved by r²SCAN's step from its k-point to the true top, and the gap of 4.0 eV is DD-RSH-CAM's by our DFT code. DD-RSH-CAM's share of exact exchange falls from 100% at short range to 17% at long range, which is the inverse of the crystal's electronic permittivity, and is half way between at 0.4 Å.", "As the Fermi level rises through the gap, the defect's charge goes from +2 to +1, then 0, then −1, then −2. (+2/+1) lies 1.82 eV above the valence-band top and 2.17 eV below the conduction-band bottom. (+1/0) lies 2.65 eV above the valence-band top and 1.34 eV below the conduction-band bottom. (0/−1) lies 2.93 eV above the valence-band top and 1.07 eV below the conduction-band bottom. (−1/−2) lies 3.93 eV above the valence-band top and 0.06 eV below the conduction-band bottom.", "Counting from the valence-band top, the study from r²SCAN's energies, in HSE06's gap of 3.6 eV, has (+2/+1) at 1.36 eV; (+1/0) at 2.08 eV; (0/−1) at 2.36 eV; (−1/−2) at 3.47 eV. That puts (+2/+1) 2.20 eV, (+1/0) 1.48 eV, (0/−1) 1.20 eV and (−1/−2) 0.09 eV below HSE06's conduction-band bottom.", "At a charge of −2, it has 3 Be at 2.15 to 2.47 Å and 1 Zn at 2.31 Å, where Se had 3 Be at 2.26 Å and 1 Zn at 2.40 Å, and lies 0.5 Å off the site, and one Zn atom has moved 1.2 Å off its site. At a charge of −1, with one unpaired electron and 77% of the atoms' spin on two Be and one Zn, it has 3 Be at 2.21 to 2.49 Å and 1 Zn at 2.37 Å, where Se had 3 Be at 2.26 Å and 1 Zn at 2.40 Å, and lies 0.4 Å off the site, and one Zn atom has moved 1.2 Å off its site. At a charge of 0, it has 3 Be at 2.21 to 2.62 Å and 1 Zn at 2.38 Å, where Se had 3 Be at 2.26 Å and 1 Zn at 2.40 Å, and lies 0.4 Å off the site, and one Zn atom has moved 1.1 Å off its site. At a charge of +1, with one unpaired electron and 62% of the atoms' spin on one Be and one Zn, it has 3 Be at 2.31 to 2.66 Å and 1 Zn at 2.56 Å, where Se had 3 Be at 2.26 Å and 1 Zn at 2.40 Å, and lies 0.3 Å off the site. At a charge of +2, it has 3 Be at 2.63 to 2.82 Å and 1 Zn at 2.67 Å, where Se had 3 Be at 2.26 Å and 1 Zn at 2.40 Å, and lies 0.3 Å off the site.", "At a charge of −2, DD-RSH-CAM leaves a force of 1.0 eV/Å, net of any in the perfect cell, on an atom, so that state might gain up to some tenths of an eV by relaxing.", "That near the conduction-band bottom, and at so high a charge, (−1/−2) may not lie in the gap at all, given the error of the correction for the cell's size."]}, "run_times": {"this_property": ["Our DFT code, r²SCAN DFPT permittivity and Born charges with their ground state (8 atoms, 54 k-points, further k-points of its own for the field's response): 15 s on 4 vCPUs (AMD EPYC).", "Our DFT code, RPA@r²SCAN dielectric matrix at one q-point with its ground state (8 atoms, 4 k-points, 1,331 empty bands, 150 eV screening cutoff): 11 s on 16 vCPUs (AMD EPYC).", "Our DFT code, DD-RSH-CAM single point (8 atoms, 32 k-points): 13 s on 16 vCPUs (AMD EPYC).", "Our DFT code, r²SCAN single point (8 atoms, 54 k-points): 6 s on 4 vCPUs (AMD EPYC).", "Our DFT code, HSE06 single point (8 atoms, 32 k-points): 10 s on 16 vCPUs (AMD EPYC).", "Our DFT code, r²SCAN single point with band energies (8 atoms, 128 k-points, bands at 4 k-points): 9 s on 4 vCPUs (AMD EPYC).", "Our DFT code, r²SCAN DFPT Γ-point phonons, permittivity and Born charges with their ground state (8 atoms, 54 k-points, further k-points of its own for the field's response): 44 s on 4 vCPUs (AMD EPYC).", "pydefect, finite-size charge corrections, 29 runs: 2 to 6 s each on 4 vCPUs (AMD EPYC), summing to 86 s.", "Its runs, timed or not, include those on the perfect crystal, and the semilocal search for the defect's structures."]}}